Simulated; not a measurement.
{"formula": "Mg3Ni4Ge4", "space_group": "Immm", "property": "optical response and colour of a metal", "method": {"name": "r²SCAN", "program": "dft", "known_error": "In our tests on 21 metals, its reflectance near 633 nm missed the measured one by 4 percentage points in the median, but by 19 to 28 in copper, TiN and AuAl₂, and in an earlier test by 38 in VN."}, "notes": ["The spectrum is that of independent particles, without local fields or spin–orbit coupling. The free electrons' damping isn't calculated, but taken as 0.1 eV. The transitions between bands are smeared by 0.1 eV, and their lifetimes, which would smooth peaks and dips, are left out.", "A reflectance is a flat surface's at normal incidence, and the colour is that of its mirror reflection in daylight. They and ε are means over polarisations. The film is free-standing and has that mean ε, and the sunlight is AM1.5G. The sphere is far smaller than the wavelength, and a value for a range is a mean over photon energy. The dip is the lowest clear local minimum from 390 to 750 nm, and its place is only rough.", "The lowest plasmon is taken as the first energy at which ε₁ rises through zero with an ε₂ under 2, or under 5 if that zero is sharp. The strongest peak of energy loss can lie far higher. Over 8 eV ε₁ often grazes zero, so the plasmon can be many eV wide, and another zero could have counted. Its energy hasn't been tested against measurement."], "structure": {"cell": {"a": 3.865, "b": 6.706, "c": 12.531}, "sites": [["Mg", "2a", 0, 0, 0], ["Mg", "4j", 0.5, 0, 0.3734], ["Ni", "8l", 0, 0.307, 0.3232], ["Ge", "4h", 0, 0.1887, 0.5], ["Ge", "4i", 0, 0, 0.2227]], "relaxed_in": "r²SCAN", "starting_structure": "a calculated one from the Alexandria database"}, "values": {"unscreened_plasma_energy_of_free_electrons_eV": 4.62, "least_unscreened_plasma_energy_over_polarisations_eV": 4.13, "polarisation_of_plasmon_and_onset": "along a", "lowest_plasmon_eV": 16.9, "interband_onset_eV": null, "reflectance_percent": {"450 nm": 48, "550 nm": 55, "633 nm": 53, "650 nm": 53}, "permittivity_at_633_nm": {"ε1": -0.14, "ε2": 19}, "dip_in_reflectance": {"wavelength_nm": 390, "reflectance_percent": 44}, "interband_ε2": {"0.5 eV": 37, "0.75 eV": 39, "1 eV": 29, "1.25 eV": 21, "1.5 eV": 20, "2 eV": 18, "3 eV": 12, "5 eV": 8.5}, "plasmonic_quality_−ε1/ε2_at_633_nm": 0.01, "colour_CIELAB": {"L*": 78, "a*": -1, "b*": 6, "C*": 6}, "sunlight_absorbed_by_an_opaque_piece_percent": 42, "daylight_through_a_10_nm_film_percent": 26, "width_of_hyperbolic_range_eV": 0.0, "absorption_of_a_small_sphere_in_water_um2_per_um3": {"400 to 700 nm": 17, "700 to 1350 nm": 6.3}, "mean_interband_ε2_from_800_to_2500_nm": 30}, "ground_state": {"method": "r²SCAN", "program": "dft", "energy_above_hull_meV_per_atom": 59, "magnetic_order": "none"}, "notes_on_the_results": {"notes": ["The free electrons' plasma energy is 4.62 eV (5.5 along a, 4.1 along b and 4.1 along c). The plasmon is given for light polarised along a, where the crystal conducts best. That polarisation's ε₁ first rises through zero at 2.52 eV, but with an ε₂ of 8.7 that is too damped to count as a plasmon. The lowest zero that is sharp, or has little loss, is the plasmon at 16.90 eV.", "For light polarised along a, the ε₂ of the transitions between bands is already over 1 at 0.3 eV, the lowest energy that is looked at, so no onset is given. A clear window, in which it stays under 1 just above the plasmon, is looked for only where the plasmon lies under 5 eV.", "At 633 nm, by axis, ε is −3.2 + 17i along a, 4.9 + 19i along b and −2.1 + 19i along c. Depending on the polarisation, it reflects 55% along a, 49% along b and 55% along c, a contrast of 6 points.", "The absorption of a small sphere of it in water has no strong, clear peak between 0.5 and 5 eV, but rises to 62 μm² per μm³ by 5 eV. The sphere's plasmon needs ε₁ near −3.5 and a small ε₂.", "From 1.53 eV to 3.81 eV, ε₁ is negative for one polarisation and positive for another, and that is the widest of several such stretches. But to count as hyperbolic it has to be larger in size than ε₂ in both, and no such range is 0.05 eV wide. Within that stretch it comes nearest at 2.08 eV, where ε is −5.0 + 16i along a, 5.7 + 20i along b and −3.4 + 19i along c."]}, "run_times": {"this_property": ["r²SCAN single point with independent-particle optics (11 atoms, 432 k-points, 151 bands, k·p interpolation between the k-points): 6.0 min on 4 vCPUs (Intel Xeon)."]}}